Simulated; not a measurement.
{"title": "Diffusion of Rh through Ag, by vacancies", "series": ["Guests in Ag, on the host's site", "Rh in elemental metals, on the host's site"], "method": "Plane-wave PAW DFT in our DFT code, in a neutral periodic cell of the ideal crystal, of fixed size, at 0 K, with no zero-point energy or spin–orbit coupling. The learned potential PET-MAD-S 1.6 proposed starting structures, and gives none of the values. r²SCAN relaxed them with quicker settings: a 2×2×2 k-mesh, a smearing of 0.2 eV, coarser grids, larger cores for a host's late metals, and plane waves that fade out around 390 eV. r²SCAN's energies are single points at those structures, on a 6×6×6 mesh (interpolated from a coarser one) with that cutoff at 450 eV and a search for lower electronic and magnetic states, and are extrapolated from a smearing of 0.1 eV to none. PBEsol, RPBE and optB86b-vdW gave single points on the coarse mesh, with spin only where r²SCAN has moments and with those structures stretched to each one's own lattice, and take r²SCAN's correction for the mesh.", "search": "The potential found 3 forms and tried 28 paths between them. r²SCAN then made 4 relaxations, screened the saddles that could matter by single points, and made 2 climbing-image elastic bands, from bent starts. No saddle's vibrations were calculated. The search allows one vacancy, within 5.3 Å of the guest, and at most one host atom on a wrong site, so it leaves out clusters of vacancies. This is diffusion through the perfect lattice, while in a real film grain boundaries are often much faster.", "definitions": "The migration barrier is the highest saddle of the lowest path found on which the guest can travel without end, over the defect's lowest form. The pair has to travel as a whole, so the vacancy must also get round the guest, or leave it and come back. A binding energy is positive where the two attract. The activation energies are the highest saddle over the lone guest on its site, with and without the cost of making the vacancy, and hold at low temperature while few guests are paired. But where a vacancy costs less than the binding energy, most guests on these sites are paired in equilibrium, so the one with equilibrium vacancies counts from the pair, and equals the migration barrier. Clusters aren't allowed for. A guest that prefers another sort of site has to pay that difference too. A removed host atom joins the host. A relaxation volume is by how much the defect would swell a free crystal, and directions are on the conventional cell's three axes.", "known_errors": "Against measurements, the main method's activation energies were 7% off on average (0.23 eV, and at worst 32% too low, for Pt in Pt) for self-diffusion in 9 metals, and 6% off on average (0.22 eV, and at worst 17% too high, for Al in Zr) for 14 solutes in Ni, W, Ti and Zr. Differences between guests in one host were off by 0.28 eV, which is 74% of their mean size, and 10 of the 11 over 0.3 eV had the right sign. That misses our mark for the differences. The barrier wasn't checked apart from the other terms. In tests, a final mesh 1.6 times as dense moved 9 barriers by 0.01 eV on average (0.4% of their size, and 0.03 eV at most), and 21 vacancies' formation energies by 0.03 eV on average (1.4% of their size, and 0.13 eV at most). Cells of twice the size moved 14 barriers by 0.09 eV on average (3.0% of their size, and 0.39 eV at most), and 12 vacancies' formation energies by 0.07 eV on average (2.3% of their size, and 0.29 eV at most). VASP in our DFT code's place moved 7 barriers by 0.01 eV on average (0.3% of their size, and 0.02 eV at most), and 4 vacancies' formation energies by 0.01 eV on average (0.3% of their size, and 0.02 eV at most). The search can miss a lower path or form. Of 53 routes that a test searched again, twice as hard and with other potentials, 4 ended with a saddle or a resting form over 0.1 eV lower, and 2 with one that much higher, by up to 23% of the barrier. Binding energies are less sure in proportion. The denser mesh moved 7 of them by 0.03 eV on average (9% of their size, and 0.06 eV at most), and the larger cells moved 10 by 0.04 eV (10%, and 0.14 eV at most).", "host": {"name": "Ag", "structure": "face-centred cubic", "space_group": "Fm-3m (225)", "r²SCAN lattice constants, Å": [4.105, 4.105, 4.105], "r²SCAN bulk modulus, GPa": 104, "supercell": "108 sites, at least 12.31 Å from their images"}, "values": {"migration barrier, eV": {"r²SCAN": 1.27, "PBEsol": 1.32, "RPBE": 1.2, "optB86b-vdW": 1.27}, "vacancy's formation energy, eV": {"r²SCAN": 0.84, "PBEsol": 0.99, "RPBE": 0.64, "optB86b-vdW": 0.95}, "activation energy with equilibrium vacancies, eV": {"r²SCAN": 2.1, "PBEsol": 2.29, "RPBE": 1.84, "optB86b-vdW": 2.2}, "binding energy of the lowest pair, eV": {"r²SCAN": 0.02, "PBEsol": 0.02, "RPBE": -0.01, "optB86b-vdW": 0.01}, "activation energy at a fixed concentration of vacancies, eV": {"r²SCAN": 1.26, "PBEsol": 1.3, "RPBE": 1.21, "optB86b-vdW": 1.26}, "r²SCAN binding energy of a pair 5.03 Å apart, eV": 0.0, "the path's highest hop that moves the guest": {"in which": "the guest moves 2.98 Å", "its top over the lowest pair, eV": {"r²SCAN": 1.27, "PBEsol": 1.32, "RPBE": 1.2, "optB86b-vdW": 1.27}}, "directions": "That barrier is for travel in all three dimensions.", "agreement": "r²SCAN, PBEsol, RPBE and optB86b-vdW put the migration barrier from 1.20 to 1.32 eV, a spread of 9% of r²SCAN's value."}, "rates": {"about": "Each is log₁₀ of a rate in s⁻¹, as ν exp(−E/kT) with that functional's energy. ν is 2.3 THz, the frequency in a sine-shaped well of the limiting hop's r²SCAN height, length and mass. That leaves out the entropy and the number of equivalent hops, which can add two or more decades, and an error of 0.1 eV is 0.75 decades at 400 °C.", "one pair's passages over the highest saddle": {"100 °C": {"r²SCAN": -4.8, "PBEsol": -5.5, "RPBE": -3.9, "optB86b-vdW": -4.8}, "400 °C": {"r²SCAN": 2.8, "PBEsol": 2.5, "RPBE": 3.4, "optB86b-vdW": 2.8}, "800 °C": {"r²SCAN": 6.4, "PBEsol": 6.2, "RPBE": 6.7, "optB86b-vdW": 6.4}}, "one guest atom's, with equilibrium vacancies": {"100 °C": {"r²SCAN": -16.0, "PBEsol": -18.6, "RPBE": -12.5, "optB86b-vdW": -17.4}, "400 °C": {"r²SCAN": -3.3, "PBEsol": -4.8, "RPBE": -1.4, "optB86b-vdW": -4.1}, "800 °C": {"r²SCAN": 2.5, "PBEsol": 1.6, "RPBE": 3.7, "optB86b-vdW": 2.0}}}, "the lowest form, in r²SCAN": {"form": "The guest is on a site of Ag, 0.01 Å from its centre. Empty site: Ag (4.1 Å from the guest).", "guest's nearest atoms' distances, Å": {"Ag": [2.86, 2.86, 2.86, 2.86, 2.86, 2.86, 2.86, 2.86, 2.87, 2.87, 2.87, 2.87]}, "guest's Bader charge, e": -0.24, "guest's Bader volume, Å³": 17.8, "guest's moment, μB": 0.0, "relaxation volume, Å³": -10.1, "atoms around the guest (x y z from it, Å)": "Ag -2.02 0.00 2.02; Ag 2.02 0.00 2.02; Ag 2.02 0.00 -2.02; Ag -2.02 0.00 -2.02; Ag 2.00 -2.04 0.00; Ag 0.00 -2.04 -2.00; Ag 0.00 -2.04 2.00; Ag -2.00 -2.04 0.00; Ag 0.00 2.03 -2.03; Ag 0.00 2.03 2.03; Ag 2.03 2.04 0.00; Ag -2.03 2.04 0.00"}, "the highest saddle, in r²SCAN": {"on a hop in which": "the guest moves 2.98 Å", "guest's nearest atoms' distances, Å": {"Ag": [2.66, 2.66, 2.66, 2.67, 3.04, 3.04, 3.05, 3.05]}, "guest's Bader charge, e": -0.18, "guest's Bader volume, Å³": 21.6, "guest's moment, μB": 0.0, "relaxation volume, Å³": -6.9, "atoms around the guest (x y z from it, Å)": "Ag -1.04 1.04 2.22; Ag 1.05 -1.04 2.21; Ag -1.03 1.04 -2.22; Ag 1.04 -1.04 -2.22; Ag -2.90 0.91 -0.01; Ag -0.91 2.90 -0.01; Ag 0.92 -2.91 -0.01; Ag 2.91 -0.92 -0.01"}, "path": {"about": "Energies here are r²SCAN's with the quicker settings, over form A, which is the lowest with the final ones. These hops can be repeated without end, and each round advances the guest by 1.45 Å along [1 0 1] on average.", "forms": {"A": {"energy, eV": 0.0, "form": "The guest is on a site of Ag, 0.01 Å from its centre. Empty site: Ag (4.1 Å from the guest)."}, "B": {"energy, eV": 0.17, "form": "The guest is on a site of Ag, 0.04 Å from its centre. Empty site: Ag (2.9 Å from the guest)."}}, "hops": [{"from": "A", "to": "B", "in which": "an atom of Ag moves 2.85 Å", "top, eV": 0.71}, {"from": "B", "to": "B", "in which": "the guest moves 2.98 Å", "top, eV": 1.17}, {"from": "B", "to": "A", "in which": "an atom of Ag moves 2.85 Å", "top, eV": 0.71}]}, "run_times": ["r²SCAN relaxation of the perfect supercell, in our DFT code (108 atoms): 87 s on 16 vCPUs (AMD EPYC).", "r²SCAN single points at the full cutoff, on the fine mesh with a search for lower electronic states, and on the coarse mesh, in our DFT code, 6 runs (107 to 108 atoms): 39 to 81 s each on one H100.", "single points in PBEsol, RPBE, optB86b-vdW, in our DFT code, 4 runs (107 to 108 atoms): 10 to 23 s each on one H100.", "relaxations of a reference crystal or molecule in each functional, in our DFT code, 4 runs (1 atoms): 6 to 16 s each on 8 vCPUs (AMD EPYC, Intel Xeon).", "a search for forms and paths with the learned potential PET-MAD-S 1.6, which only proposes structures (107 atoms): 783 s on 8 vCPUs (AMD EPYC).", "a stretch of the search for the lowest path, which is many r²SCAN relaxations and elastic bands, in our DFT code (107 atoms): 77 s on one H100.", "a search for single sites' forms with the learned potential PET-MAD-S 1.6, which only proposes structures, 2 runs (107 to 108 atoms): 85 to 145 s each on 4 vCPUs (AMD EPYC, Intel Xeon).", "r²SCAN relaxations of one site, in our DFT code, 2 runs (107 to 108 atoms): 76 to 278 s each on 8 vCPUs (AMD EPYC, AMD EPYC 9755)."]}